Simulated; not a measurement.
{"formula": "PrICl2", "space_group": "P2_1/m", "property": "effective masses", "method": {"name": "r²SCAN+rVV10 without spin–orbit coupling or phonons, as the bare bands' conductivity masses, averaged over each edge's carriers at 300 K", "program": "Our DFT code and BoltzTraP2 26.3.1", "known_error": "We have no test with 4f electrons in the core, and in our tests against HSE06 with spin–orbit coupling, r²SCAN's mean masses were 8% off for the electrons of 12 semiconductors and 13% off for the holes of nine, which were mostly too light."}, "notes": ["A carrier's mass is the harmonic mean over directions.", "The distance to the next band is the least at one k-point, among the states within 0.1 eV of the edge.", "Spin–orbit coupling on its heavy atoms can change the masses markedly.", "Real 4f levels, which are left out, can lie within the gap, and then take the place of a band edge.", "The remaining notes are on the crystal's structure and ground state.", "Pr is calculated as trivalent, with its 4f electrons held in the core, so their moment and levels are left out. Its PAW file is pslibrary's, regenerated with an added f projector that was set by agreement with VASP.", "The gap in r²SCAN+rVV10 is usually too narrow, but the 4f levels that are left out, above all Pr's and Tb's, can really lie inside a wide gap, and make the real one narrower still.", "With spin–orbit coupling a gap in r²SCAN+rVV10 is usually too narrow, so it needn't be nearer the real one than the gap without.", "The ground state's values with spin–orbit coupling are our DFT code's without it, plus the changes that VASP finds in r²SCAN, since our DFT code can't add it with our PAW files that hold 4f electrons in the core."], "caution": "The crystal's structure or ground state is in some doubt; see the notes after the results.", "values": {"electron_mass_mₑ": 1.1, "electron_masses_by_direction_mₑ": {"along b": 0.81, "at 20° from c": 1.1, "at 20° from the normal to the bc plane": 1.7}, "electron_density_of_states_mass_mₑ": 1.1, "effective_density_of_conduction_states_at_300_K_per_cm3": 2.9e+19, "conduction_bottom_at": "Γ", "distance_to_the_next_conduction_band_eV": 0.15, "hole_mass_mₑ": 2.1, "hole_masses_by_direction_mₑ": {"along a": 0.9, "along b": 3.3, "normal to the ab plane": 41}, "hole_density_of_states_mass_mₑ": 4.4, "effective_density_of_valence_states_at_300_K_per_cm3": 2.3e+20, "valence_top_at": "Γ", "distance_to_the_next_valence_band_eV": 0.15}, "structure": {"cell": {"a": 7.228, "b": 4.421, "c": 7.896, "beta": 113.84}, "sites": [["Pr", "2e", 0.1752, 0.25, 0.34], ["I", "2e", 0.7511, 0.25, 0.9347], ["Cl", "2e", 0.0941, 0.25, 0.6754], ["Cl", "2e", 0.6068, 0.25, 0.4172]], "relaxed_in": "r²SCAN+rVV10", "starting_structure": "a calculated one from the Open Quantum Materials Database"}, "ground_state": {"method": "r²SCAN+rVV10", "program": "our DFT code", "energy_above_hull_meV_per_atom": 0, "magnetic_order_without_4f_moments": "none"}, "notes_on_the_results": {"notes": ["The remaining notes are on the crystal's structure and ground state.", "The ground state's band edges weren't searched for again with spin–orbit coupling, so its gap with that may be too wide."]}, "run_times": {"this_property": ["Our DFT code, r²SCAN+rVV10 single point with band energies, 5 runs (8 atoms, 50 k-points): from 6 s (bands at 72 k-points) to 24 s (bands at 320 k-points) on 16 vCPUs, summing to 56 s.", "BoltzTraP2, band interpolation and Boltzmann transport (8 atoms, 6 bands, 581 irreducible k-points): 5 s on 4 vCPUs (AMD EPYC).", "Together these used 15 vCPU-minutes."]}}